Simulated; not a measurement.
{"formula": "FeZn2", "space_group": "Cmcm", "property": "magnetic ground state among collinear orders", "method": {"name": "r²SCAN", "program": "dft", "known_error": "On metals of V to Ni other than oxides and halides in our tests, it told rightly whether a magnet has a net moment or is an antiferromagnet in 82 of 96, made strong magnets' net moments 14% too large on average, and gave moments to 13 of 22 that have no magnetic order. Its competing phases and elements may have used one too. Put on one zero, their energies agreed within 0.13 meV per atom in nine of ten, but about one magnetic run in fifty ended in another state."}, "notes": ["The moments are spins alone, and a site's is that within a sphere whose radius is about 0.4 of its atom's shortest bond.", "A label such as Zn1 counts that element's sites, in the structure's order.", "Moments that are too large can reverse the polarisation's sign, as they do in iron.", "r²SCAN puts the magnetic metals Cr, Fe and Co too low in energy beside many of their compounds, so one that has been made can seem unstable, most of all where that element is among its competing phases.", "In our tests r²SCAN made most magnetic metals' net moments too large, a few by over half. A weak moment can be several times too large, and even a large one may not be real."], "caution": "Some of these results are doubtful; see the notes after them.", "values": {"magnetic_order": "ferromagnetic", "kind_of_order_is_decided_in_this_method": true, "net_moment_μB_per_formula_unit": 2.54, "magnetisation_T": 0.76, "site_moments_μB": {"Fe": 2.72, "Zn1": -0.06}, "spin_polarisation_at_fermi_level_percent": -10, "list_of_orders": [{"order": "parallel spins", "energy_meV_per_magnetic_atom": 0}, {"order": "spins opposed in none of the Fe–Fe pairs at 2.52 Å, none at 2.62 Å, all at 6.22 Å and all at 7.19 Å", "energy_meV_per_magnetic_atom": 16.2}, {"order": "spins opposed in none of the Fe–Fe pairs at 2.52 Å, half at 2.62 Å, 1/4 at 6.22 Å and 1/4 at 7.19 Å", "energy_meV_per_magnetic_atom": 92}, {"order": "spins opposed in half of the Fe–Fe pairs at 2.52 Å, none at 2.62 Å, half at 6.22 Å and none at 7.19 Å", "energy_meV_per_magnetic_atom": 157}, {"order": "spins opposed in all of the Fe–Fe pairs at 2.52 Å, none at 2.62 Å, all at 6.22 Å and none at 7.19 Å", "energy_meV_per_magnetic_atom": 349}]}, "structure": {"cell": {"a": 2.619, "b": 14.136, "c": 4.231}, "sites": [["Fe", "4c", 0, 0.0482, 0.25], ["Zn", "4c", 0, 0.3909, 0.25], ["Zn", "4c", 0, 0.7151, 0.25]], "relaxed_in": "r²SCAN", "starting_structure": "a calculated one from the Open Quantum Materials Database"}, "ground_state": {"method": "r²SCAN", "program": "dft", "energy_above_hull_meV_per_atom": 8}, "notes_on_the_results": {"notes": ["By their coarse meshes of k-points, the list's energies can be several meV off.", "The polarisation is averaged over about 0.1 eV, and is negative since it favours the minority spin.", "This is the lowest state found from 11 collinear starts. The list's distances and energies, per Fe, are from rougher runs with fewer k-points, on the structure relaxed from parallel spins. With the two compared states relaxed and with the full k-points, the best other state lies 12.8 meV per Fe higher. The list leaves out further states, from +165 up."]}}